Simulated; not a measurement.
{"formula": "PmYCl3", "space_group": "C2/m", "property": "effective masses", "method": {"name": "r²SCAN+rVV10 without spin–orbit coupling or phonons, as the bare bands' conductivity masses, averaged over each edge's carriers at 300 K", "program": "Our DFT code and BoltzTraP2 26.3.1", "known_error": "We have no test with 4f electrons in the core, and in our tests against HSE06 with spin–orbit coupling, r²SCAN's mean masses were 8% off for the electrons of 12 semiconductors and 13% off for the holes of nine, which were mostly too light."}, "notes": ["A carrier's mass is the harmonic mean over directions.", "The distance to the next band is the least at one k-point, among the states within 0.1 eV of the edge.", "Real 4f levels, which are left out, can lie within the gap, and then take the place of a band edge.", "Coordinates of k are in the reciprocal axes of the conventional cell.", "The remaining notes are on the crystal's structure and ground state.", "Pm is calculated as trivalent, with its 4f electrons held in the core, so their moment and levels are left out. Its PAW file is pslibrary's, regenerated with an added f projector that was set by agreement with VASP.", "Going by its neighbours Nd and Sm, Pm is probably divalent in salts such as its diiodide, but is held trivalent here. This crystal's salt-forming anions can't take three electrons from each Pm, so it may really hold Pm²⁺, with another gap, volume and energy, or lie above a mixture that does."], "caution": "Some of these results are doubtful; see the notes after them.", "values": {"electron_mass_mₑ": 1.7, "electron_masses_by_direction_mₑ": {"along b": 0.98, "at 7° from c": 1.6, "at 7° from the normal to the bc plane": 9.6}, "electron_density_of_states_mass_mₑ": 4.0, "effective_density_of_conduction_states_at_300_K_per_cm3": 2e+20, "conduction_bottom_at": "near k = (0.78, 0.42, 0.02)", "distance_to_the_next_conduction_band_eV": 0.06, "hole_mass_mₑ": 2.4, "hole_masses_by_direction_mₑ": {"along b": 1.5, "along a": 1.8, "normal to the ab plane": 48}, "hole_density_of_states_mass_mₑ": 5.6, "effective_density_of_valence_states_at_300_K_per_cm3": 3.3e+20, "valence_top_at": "near k = (0, 0.31, 0.5)", "distance_to_the_next_valence_band_eV": 0.17}, "structure": {"cell": {"a": 15.119, "b": 3.873, "c": 10.255, "beta": 117.4}, "sites": [["Pm", "4i", 0.1389, 0, 0.2941], ["Y", "4i", 0.4099, 0, 0.0519], ["Cl", "4i", 0.0541, 0, 0.7402], ["Cl", "4i", 0.2292, 0, 0.1133], ["Cl", "4i", 0.3461, 0, 0.4868]], "relaxed_in": "r²SCAN+rVV10", "starting_structure": "a calculated one from the Alexandria database"}, "ground_state": {"method": "r²SCAN+rVV10", "program": "our DFT code", "energy_above_hull_meV_per_atom": 2, "magnetic_order_without_4f_moments": "none"}, "notes_on_the_results": {"notes": ["HSE06 puts the valence top near k = (0, 0.22, 0), so the holes' masses may differ from these."]}, "run_times": {"this_property": ["Our DFT code, r²SCAN+rVV10 single point with band energies, 5 runs (10 atoms, 96 k-points): from 10 s (bands at 64 k-points) to 20 s (bands at 320 k-points) on 16 vCPUs (Intel Xeon), summing to 79 s.", "Our DFT code, r²SCAN+rVV10 single point with band energies (10 atoms, 96 k-points, bands at 1 k-point): 15 s on 4 vCPUs (Intel Xeon).", "BoltzTraP2, band interpolation and Boltzmann transport (10 atoms, 4 bands, 586 irreducible k-points): 10 s on 4 vCPUs (AMD EPYC).", "Together these used 23 vCPU-minutes."]}}